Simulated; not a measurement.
{"formula": "ZnCoON", "space_group": "P4/nmm", "property": "altermagnetism and spin splitting", "method": {"name": "r²SCAN", "program": "dft", "known_error": "Its classing of a given order agreed with a second analysis for all 137 antiferromagnets in our tests, so it is as sure as the calculated order and structure."}, "notes": ["These values belong to the calculated collinear order, which may well not be the real one, and another order would have others.", "In the calculated order, spins are opposed in half of the Co–Co pairs at 2.99 Å and in all at 3.72 Å. The real crystal's pattern can be another.", "The remaining notes are on the crystal's structure and ground state.", "r²SCAN can choose the wrong magnetic order, or give one to a crystal that really has none."], "caution": "The crystal's structure or ground state is in some doubt; see the notes after the results.", "structure": {"origin_choice": 2, "cell": {"a": 3.719, "c": 6.844}, "sites": [["Zn", "2a", 0.75, 0.25, 0], ["Co", "2c", 0.25, 0.25, 0.3964], ["O", "2b", 0.75, 0.25, 0.5], ["N", "2c", 0.25, 0.25, 0.1281]], "relaxed_in": "r²SCAN", "starting_structure": "a calculated one from the Open Quantum Materials Database"}, "values": {"is_altermagnet": false, "largest_spin_moment_within_a_sphere_μB": 2.6}, "ground_state": {"method": "r²SCAN", "program": "dft", "energy_above_hull_meV_per_atom": 366, "magnetic_order": "antiferromagnetic", "kind_of_order_is_decided_in_this_method": false}, "notes_on_the_results": {"notes": ["It isn't an altermagnet, since a translation takes one spin's atoms to the other's, which makes the two spins' bands the same at every k-point. None of the orders that were searched is one.", "The remaining notes are on the crystal's structure and ground state.", "The magnetic order is undecided, since the states that were compared may fill their orbitals differently.", "Without a U, the gap in r²SCAN of a compound with moments on an open d shell can be several times too narrow."]}}